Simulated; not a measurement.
{"step": "Al(CH3)2* + Ti(CH3)Cl3* → Al(CH3)2Cl* + Ti(CH3)Cl2*", "face": "γ-TiAl(110)", "about": "Part of a network of reactions for the thermal atomic layer deposition of TiAl on itself. The slab was cut from the crystal at rev-vdW-DF2's lattice (a = 2.808, c = 4.064 Å), and is 8.4 Å thick, with its lowest 57% of atoms held and Al outermost. Its indices are those of the usual four-atom cell, whose a is √2 times that one. In rev-vdW-DF2 it had the lowest surface energy, by only 1 to 3%, of 8 endings of 5 low-index faces that aren't polar, each in its smallest cell, at chemical potentials midway between those of the film's equilibria with its two neighbouring solids. In rev-vdW-DF2's tests of this slab with Cl, CO and an adatom, a finer k-mesh than the energies' moved an energy of adsorption by up to 0.02 eV (1.3%), a wider cell (where the site was the same) by 0.02 eV (1.4%), and more held layers by 0.09 eV (6.0%), where the percentages are of those energies' mean size. The film is taken to be this form of the crystal, though it may grow in another, or be amorphous. The clean slab has no moment in rev-vdW-DF2, but r²SCAN+rVV10 has a magnetic state that is 5 meV an atom lower, which isn't used.", "method": "Plane-wave PAW DFT in our DFT code. rev-vdW-DF2 made the structures and vibrations, from starts that learned potentials proposed, and r²SCAN+rVV10, optB88-vdW and RPBE are single points on those structures. optB88-vdW is close kin to rev-vdW-DF2, so their agreement shows little, and RPBE has no dispersion, so it binds large fragments too weakly. A star marks what is adsorbed. Each fragment is alone in its cell on a clean face, where a film that grows is crowded and rough. Energies are electronic, with no zero-point energy unless they say so. The slab is Al48Ti36, with its lowest 48 atoms held, in a cell of 1.37 nm² by 25 Å, with a dipole correction. Its k-mesh is 2×2 shifted for structures and 3×3 for energies, which are extrapolated from a Gaussian smearing of 0.2 eV. Each energy had a search for lower electronic states. rev-vdW-DF2's also tested for a magnet, and the other methods have spin only where it found one. Wavenumbers are with the slab held still, so by the reduced mass the stretch of a bond to one of its atoms is too low, by up to about half where that atom is much the lighter. Reactants and products are each at their lowest found, and apart, from runs that aren't among those timed here. For a metal complex that any cycle doses, a whole silane, H2, O2, O3 and N2O, that is only among the forms in which it lands from the gas. Atoms count as bonded within 1.22 times the sum of their covalent radii plus 0.1 Å, and hollows of different stacking aren't told apart.", "search": "The learned potential PET-MAD began 18 scans and 40 guesses with the bonds half made, and refined the lowest, which it also tried at 24 other places. Another learned potential climbed from 32 copies of the lowest tops. DFT tried 4 of the lowest paths, and a lower one may exist. Moves between sites and conformers are taken to be faster than the step. One calculator jumped between all these structures, which is the likely cause of any warning on its trajectory's energy.", "known_errors": ["Against 15 barriers of small molecules on Ru, Rh, Ir and NiAl, derived from measurements (three are those of functionals that match molecular beams, one of them RPBE), the mean absolute error was 0.41 eV (46% of the mean size) in rev-vdW-DF2, 0.50 (55%) in r²SCAN+rVV10, 0.35 (39%) in optB88-vdW and 0.16 (18%) in RPBE. On average rev-vdW-DF2 put the 7 from the gas 0.56 eV (77%) too low, the 5 splittings on the surface 0.29 eV (31%) too low and the 3 recombinations 0.28 eV (22%) too high. In rev-vdW-DF2, 29 differences between them of over 0.2 eV (0.87 on average) were 58% off, and 86% had the right sign. So rev-vdW-DF2 missed our pass mark (0.2 eV and 25%, with differences under 50% off and 85% right in sign). RPBE met it. Trends between faces are barely tested. No measured case had a halogen, a precursor or a large ligand, or was on Mo or a silicide.", "In all 26 whole reactions that were checked against tabulated enthalpies (of metal halides, carbonyls and RuO₄), all four methods put the way from the gaseous precursor to the film too far uphill, by a mean 1.6 to 1.9 eV a molecule (47% to 57% of the mean size). Their spread doesn't show this error, and how it's shared among the steps is unknown.", "A random 162 steps were searched again on PET-MAD alone, about three times as hard and from another seed. In rev-vdW-DF2 its top was over 0.1 eV lower (about 14% of a typical barrier) in 24, and that much higher in 11. Only 10 of the lower ones were converged saddles that lead to the products, and those were at most 0.5 eV lower.", "As a test of the program alone, VASP made r²SCAN+rVV10 single points on the same structures for 1099 steps of smaller fragments without spin. Its barriers differed from our DFT code's by a mean 0.004 eV (0.6% of their mean size), and by at most 0.03."], "outcome": "On the lowest proposed path DFT couldn't converge this step's saddle, so the barrier is only an estimate, which may be too high or too low. The top is no stationary point: DFT relaxed it with its reacting coordinates held where PET-MAD's path was highest, and with springs on any other bond within the adsorbate that was about to part. ", "reaction_energy_eV": {"rev-vdW-DF2": 0.1, "r²SCAN+rVV10": 0.08, "optB88-vdW": 0.11, "RPBE": 0.0, "range": "0.11 eV, of values near zero (0.03 eV without RPBE)", "signs": "too near zero to tell"}, "in_rev-vdW-DF2": {"apart": {"Al(CH3)2*": "Al to 4 Al and 1 Ti", "Ti(CH3)Cl3*": "Ti to 4 Al and 1 Ti; C to 1 Al; Cl to 1 Al (×3)", "Al(CH3)2Cl*": "Al to 4 Al and 1 Ti; C to 1 Al; Cl to 1 Al", "Ti(CH3)Cl2*": "Ti to 4 Al and 1 Ti; C to 1 Al; Cl to 1 Al (×2)"}, "at_the_top": {"bonds_to_the_slab_Å": {"Al1–Al(s)": [2.62, 2.66], "Al1–Ti(s)": [2.88], "C2–Al(s)": [2.31], "C6–Al(s)": [2.52], "Ti10–Ti(s)": [2.65], "Ti10–Al(s)": [2.74, 2.85, 2.89, 2.89], "C11–Al(s)": [2.17], "Cl16–Al(s)": [2.47], "Cl17–Al(s)": [2.39]}, "own_bonds_Å": {"Al1–C2": 2.12, "Al1–C6": 2.06, "Ti10–C11": 2.27, "Al1–Cl15": 2.26, "Ti10–Cl16": 2.38, "Ti10–Cl17": 2.45}, "bader_charge_e": -1.94, "bader_charges_e": {"Al1": 1.56, "C2": -0.86, "C6": -0.79, "Ti10": 1.12, "C11": -0.73, "Cl15": -0.83, "Cl16": -0.74, "Cl17": -0.77}, "work_function_eV": {"clean": 4.29, "with_it": 4.45}, "d_band_centre_of_the_bonded_atoms_when_clean_eV": 1.13, "moment_of_the_cell_μB": 0.31, "largest_move_of_a_slab_atom_Å": 0.17, "wavenumbers_cm-1": "16i 56 60 82 94 104 109 120 135 138 143 145 152 163 171 179 191 218 241 262 272 287 324 382 409 425 493 511 569 581 628 629 672 1180 1196 1199 1349 1372 1381 1388 1391 1394 2806 2887 2902 2925 2932 2949 3003 3005 3007", "structure_Å": "Al1 0.00 0.00 1.57; C2 1.11 -1.62 2.39; H3 0.50 -2.53 2.43; H4 2.17 -1.92 2.36; H5 1.03 -1.12 3.37; C6 1.02 1.55 2.47; H7 1.04 1.14 3.50; H8 2.08 1.82 2.30; H9 0.44 2.48 2.48; Ti10 -4.46 -2.87 1.39; C11 -2.72 -4.00 2.29; H12 -1.62 -4.12 2.32; H13 -3.16 -4.87 2.80; H14 -2.86 -3.09 2.94; Cl15 -1.89 -0.22 2.79; Cl16 -5.73 -1.12 2.39; Cl17 -5.98 -4.50 2.41; Ti(s) -0.39 -0.03 -1.28; Al(s) 1.64 -1.47 0.15; Al(s) 1.64 1.41 0.03; Ti(s) -4.55 -2.83 -1.25; Al(s) -6.61 -4.25 0.12; Al(s) -2.42 -4.20 0.16; Al(s) -6.61 -1.41 0.10; Al(s) -2.40 -1.41 -0.02"}}, "doubts": ["Some of these results are doubtful; see the notes after them."], "notes_on_the_results": {"doubts": ["Ti(CH3)Cl2* has a moment, but r²SCAN+rVV10 would make the whole slab a magnet. So that method ran without spin, and its energy includes rev-vdW-DF2's change with spin, of -0.01 eV.", "Ti(CH3)Cl2* has a moment in RPBE that differs from rev-vdW-DF2's by over 2 μB, so that energy may include the slab's own magnetism.", "The top has a moment, but r²SCAN+rVV10 would make the whole slab a magnet. So that method ran without spin, and its energy includes rev-vdW-DF2's change with spin, of -0.01 eV.", "The top has a moment in RPBE that differs from rev-vdW-DF2's by over 2 μB, so that energy may include the slab's own magnetism."]}, "run_times": ["a search for a fragment's poses with the learned potential PET-MAD (93 atoms): 303 s on 16 vCPUs (AMD EPYC).", "a search for a step's saddles with the learned potential PET-MAD (101 atoms): 1,669 s on 16 vCPUs (AMD EPYC).", "rev-vdW-DF2 search for a saddle and its ends in our DFT code, with the learned potential PET-MAD choosing the steps, 2 runs (101 atoms): 317 to 13,741 s each on 16 vCPUs (AMD EPYC, Intel Xeon).", "rev-vdW-DF2 relaxation of a slab in our DFT code (84 atoms): 24 s on 16 vCPUs (AMD EPYC).", "rev-vdW-DF2 single point on a slab in our DFT code, with a search for lower electronic states, 3 runs (84 to 101 atoms): 22 to 260 s each on 16 vCPUs (AMD EPYC).", "r²SCAN+rVV10 single point on a slab in our DFT code, with a search for lower electronic states, 2 runs (84 to 101 atoms): 85 to 141 s each on 16 vCPUs (AMD EPYC).", "optB88-vdW single point on a slab in our DFT code, with a search for lower electronic states (84 atoms): 35 s on 16 vCPUs (AMD EPYC).", "RPBE single point on a slab in our DFT code, with a search for lower electronic states (84 atoms): 26 s on 16 vCPUs (AMD EPYC).", "searches for saddles and their ends with a learned potential, and not DFT (101 atoms): 34 s on one shared H100.", "rev-vdW-DF2 single point on a slab in our DFT code, with a search for lower electronic states (101 atoms): 389 s on 32 vCPUs (Intel Xeon).", "optB88-vdW single point on a slab in our DFT code, with a search for lower electronic states (101 atoms): 267 s on 32 vCPUs (Intel Xeon).", "RPBE single point on a slab in our DFT code, with a search for lower electronic states (101 atoms): 854 s on 32 vCPUs (Intel Xeon).", "rev-vdW-DF2 force constants of an adsorbate by finite differences in our DFT code, 3 runs (101 atoms): 635 to 1,133 s each on 16 vCPUs (AMD EPYC)."]}